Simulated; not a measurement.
{"film": "amorphous HfAl₂O₅", "guest": "Ag", "charge": "0", "method": "Plane-wave PAW DFT in our DFT code, at Γ, in fixed periodic cells with one added atom of the guest. Many starts were proposed by a learned potential, and r²SCAN found every structure here, with a cutoff of 330 eV, coarse grids and a held total spin. Energies are single points at those structures, with a free spin and the program's search for lower electronic states, in r²SCAN, r²SCAN+rVV10 and PBEsol at 570 eV, and in HSE06 and DD-PBE0 at 510 eV. (The cutoffs are smooth, and the program's warnings quote their upper ends, 10% higher.) Another method may prefer another site, spin or path than r²SCAN's. DD-PBE0 is PBE0 with 1/ε∞ of exact exchange, here 0.3. A full shell with a wide gap was tested for a magnetic state only in r²SCAN. There is no spin–orbit coupling, and no thermal or zero-point term. A cell's highest filled and lowest empty Kohn–Sham levels are given where they lie at the guest, shifted for its images, which can put them outside the gap.", "cells": "The film is modelled by 6 periodic cells, with no surface, which were chosen from 8 for a low energy and a wide gap. First the learned potential PET-MAD-S 1.6 quenched them from the melt at a median rate of about 70 K/ps, with springs to keep hot anions from pairing. r²SCAN, in an earlier build of our DFT code, then aged each by keeping whichever of over 100 local disturbances lowered it, and r²SCAN+rVV10 relaxed it to zero stress. This record uses 2 of them.", "check_against_measurements": "This film and charge haven't been checked. In the method's main check, which it missed, singly charged ions' barriers in SiO₂ and As₂Se₃ were about a quarter too low. Six looser comparisons were from 56% too low to 31% too high, and four disputed or doubtful measurements were missed by factors of 2 to 9.", "known_errors": "Cells' barriers scatter by a median 21% of their mean. A missed chain leaves a barrier too high, and a missed site too low. Searched twice as hard from another seed, 11 barriers under 2.8 eV moved by a mean of 7% (37% at worst). Higher ones are usually too high: 11 moved by a mean of 12% (39% at worst), mostly downwards. The RPA, at r²SCAN's structures, differed from 113 full shells' barriers by a mean of 4%, and VASP's r²SCAN from 14 barriers by 1%. In cells four times as large, 9 barriers at charge +1 moved by a mean of 1.4%, and 3 other saddles weren't found again. Real films have rarer and deeper traps, and other defects, than a few small cells do.", "film_alone": {"atoms_in_a_cell": {"Al": 28, "Hf": 14, "O": 70}, "density_g_per_cm3": 5.83, "r²SCAN_permittivity_at_Γ_as_a_median_of_three_cells": {"static": 13.56, "optical": 3.38}, "gap_at_Γ_eV": {"r²SCAN": 4.77, "r²SCAN+rVV10": 4.72, "PBEsol": 4.12, "HSE06": 5.89, "DD-PBE0": 7.15}}, "definitions": "A cell's barrier is the highest top on the lowest chain of hops found that takes the guest from its lowest site to a site at least 10 Å away, and counts from the lowest site. The search, in r²SCAN, pulled the guest from the low sites in many directions, ran elastic bands between some of them, converged the saddles that mattered, and relaxed to both sides of each. The other methods were run only at the first site and r²SCAN's one or two highest tops, so they can miss their own highest. It's that atom's own barrier, with no field and no other defect. The charge is the whole cell's, and the barrier has no correction for its images. The film's strain energy is that of its atoms as they stand, with the guest taken away, over the untouched film. Its lasting change compares the last site with the first, each emptied and relaxed. Two of the film's atoms count as bonded up to 0.33 Å over their covalent radii's sum, unless both are Si, Ge, B or P and they share two or more N, O or C neighbours. A bond is listed as broken or made only if their distance also changes by over 0.5 Å, and a metal's contacts with metals, Si or Ge aren't listed.", "this_charge's_mean_energy_over_the_stablest_at_mid-gap_eV": {"r²SCAN": 1.3, "HSE06": 1.61}, "methods_spread_percent_of_r²SCAN's": 15, "methods_agree_on_the_cells'_order": true, "by_cell": {"cell 1": {"search": "144 pulls and 7 bands met 50 sites and 14 converged saddles, in 4,813 force calls, of which the last 3,813 gained little or nothing.", "r²SCAN": {"lowest_site": {"film's_bonds_changed": {"broken": {"Al–O": 11, "Hf–O": 6}, "made": {"Al–O": 4, "Hf–O": 6}}, "guest's_Bader_charge_e": 0.14, "cell's_moment_μB": 1.0, "guest's_Hirshfeld_moment_μB": 0.27, "highest_filled_level": {"over_the_film's_valence_edge_eV": 3.66, "share_on_the_guest": 0.31}, "lowest_empty_level": {"over_the_film's_valence_edge_eV": 4.46, "share_on_the_guest": 0.23}, "film's_strain_energy_eV": -0.24, "atoms_within_3.6_Å_of_the_guest_xyz": "O 2.00 -0.96 -0.64; O -0.12 1.35 1.94; O -0.42 -1.74 -1.56; O -0.36 0.83 -2.25; Al 0.11 -0.31 2.71; Hf -2.16 1.16 1.39; Al 1.16 -2.48 -1.14; Al 0.45 2.46 -1.69; Al -2.11 -1.86 -1.17; O 2.12 1.81 -1.32; O 0.21 -2.09 2.26; O 0.01 3.09 -0.05; O -1.84 -0.61 2.48; Al -2.08 1.28 -2.03; O 1.97 -0.51 2.46; Al 0.09 -0.84 -3.17; O -2.61 1.99 -0.50; O -2.18 -2.49 0.43; Hf 3.35 0.33 -0.77; O -2.89 -0.40 -1.88; Al 0.79 3.00 1.56; Al -1.49 -2.46 2.10; Al 1.94 -2.26 2.02"}, "highest_top": {"distance_from_the_lowest_site_Å": 2.8, "film's_bonds_changed_since_then": {"made": {"Al–O": 1}}, "neighbours_Å": "O 2.15, O 2.43, Al 2.45, O 2.47, Hf 2.50, O 2.59, O 2.69, Al 2.72", "guest's_Bader_charge_e": 0.15, "cell's_moment_μB": 1.0, "guest's_Hirshfeld_moment_μB": 0.25, "highest_filled_level": {"over_the_film's_valence_edge_eV": 2.49, "share_on_the_guest": 0.29}, "lowest_empty_level": {"over_the_film's_valence_edge_eV": 3.36, "share_on_the_guest": 0.27}, "film's_strain_energy_eV": 1.75, "atoms_within_3.6_Å_of_the_guest_xyz": "O 0.15 0.77 2.00; O 2.04 -1.15 0.66; Al -1.50 1.36 1.38; O -2.05 1.34 -0.35; Hf 1.25 -1.68 -1.36; O 0.00 -0.42 -2.56; O -0.17 -2.63 -0.58; Al -1.64 0.59 -2.09; O -2.28 -0.51 1.44; O -0.27 2.91 1.04; Hf 1.23 1.28 -2.56; O -0.17 -2.23 2.30; O 2.78 0.03 -1.68; Al 3.27 -0.05 0.07; Hf 0.86 -0.78 3.19; O -0.73 2.03 -2.76; Hf 1.35 2.43 2.27"}, "hops": [{"neighbours_at_the_top_Å": "O 2.15, O 2.43, Al 2.45, O 2.47, Hf 2.50, O 2.59, O 2.69, Al 2.72", "next_site_eV": 1.4, "neighbours_there_Å": "O 2.15, O 2.37, O 2.58, O 2.59, Hf 2.64, O 2.68, Hf 2.83, Al 2.95", "guest_moves_Å": 4.0, "film's_largest_move_Å": 0.7, "lesser_sites_passed": 1}, {"top_eV": 2.53, "neighbours_at_the_top_Å": "O 2.14, O 2.25, Al 2.36, O 2.56, O 2.58", "next_site_eV": 0.63, "guest_moves_Å": 3.8, "film's_largest_move_Å": 0.6}, {"top_eV": 1.02, "neighbours_at_the_top_Å": "O 2.15, O 2.18, O 2.42, O 2.57", "next_site_eV": 0.2, "neighbours_there_Å": "O 2.48, O 2.49, O 2.52, O 2.61, O 2.64, Al 2.83, Hf 2.88, Hf 3.08", "guest_moves_Å": 2.8, "film's_largest_move_Å": 0.5}, {"top_eV": 1.13, "neighbours_at_the_top_Å": "O 2.22, O 2.29, Hf 2.79", "next_site_eV": 0.47, "neighbours_there_Å": "O 2.36, O 2.49, O 2.60, O 2.63, O 2.70, Hf 2.84, Hf 2.85", "guest_moves_Å": 3.6, "film's_largest_move_Å": 1.3, "lesser_sites_passed": 1}], "film's_bonds_changed_at_the_end": {"broken": {"Hf–O": 1}, "made": {"Al–O": 3, "Hf–O": 1}}, "lasting_change_in_the_film_eV": 0.0}}, "cell 2": {"search": "3 paths that a learned potential proposed, 2295 pulls and 93 bands met 276 sites and 126 converged saddles, in 56,418 force calls, of which the last 3,841 gained little or nothing.", "r²SCAN": {"lowest_site": {"film's_bonds_changed": {"broken": {"Al–O": 8, "Hf–O": 6}, "made": {"Al–O": 7, "Hf–O": 4}}, "neighbours_Å": "O 2.51, O 2.58, Hf 2.90, Hf 3.20", "guest's_Bader_charge_e": 0.18, "cell's_moment_μB": 1.0, "guest's_Hirshfeld_moment_μB": 0.32, "highest_filled_level": {"over_the_film's_valence_edge_eV": 2.61, "share_on_the_guest": 0.36}, "lowest_empty_level": {"over_the_film's_valence_edge_eV": 3.45, "share_on_the_guest": 0.34}, "film's_strain_energy_eV": 0.12, "atoms_within_3.6_Å_of_the_guest_xyz": "O -2.09 1.40 -0.01; O 2.29 1.09 -0.47; O -2.00 -1.09 1.53; O -1.50 -0.01 -2.44; Hf 2.56 -0.98 -0.93; O 1.40 -0.37 -2.54; O 0.95 -2.42 -1.39; O 1.81 0.84 2.24; Al -2.60 0.52 1.43; Hf 1.75 -1.21 2.39; Al -2.70 0.90 -1.62; O 0.39 3.13 -1.00; O -1.60 -2.88 -0.41; O 0.10 -2.56 2.17; O -0.02 2.96 1.62; O 2.26 -2.39 0.80; Al 0.27 -1.77 -2.92; Hf 0.35 -3.49 0.29"}, "highest_top": {"distance_from_the_lowest_site_Å": 9.5, "film's_bonds_changed_since_then": {"broken": {"Al–O": 5}, "made": {"Al–O": 5, "Hf–O": 2}}, "neighbours_Å": "O 2.34, O 2.39, O 2.40, Al 2.63", "guest's_Bader_charge_e": 0.01, "cell's_moment_μB": 1.0, "guest's_Hirshfeld_moment_μB": 0.29, "highest_filled_level": {"over_the_film's_valence_edge_eV": 2.27, "share_on_the_guest": 0.31}, "lowest_empty_level": {"over_the_film's_valence_edge_eV": 3.41, "share_on_the_guest": 0.3}, "film's_strain_energy_eV": 2.59, "atoms_within_3.6_Å_of_the_guest_xyz": "O -1.32 1.76 -0.78; O 2.15 -0.70 0.79; O -0.15 -0.82 2.25; Al 0.04 -1.35 -2.26; O -2.67 -0.37 0.50; Al -2.49 0.33 -1.14; O 1.81 2.14 0.38; Al -1.89 -0.81 1.97; Al 2.77 0.73 -0.08; Al 1.61 -2.39 0.46; O 1.56 -2.14 -1.58; O 2.58 0.39 -1.76; Al -0.73 1.77 -2.58; O 0.00 -3.20 0.70; O 0.43 0.48 -3.22; Al 1.98 -0.66 2.66; O -1.23 -2.60 -1.91; O -2.09 0.63 -2.83"}, "hops": [{"top_eV": 1.38, "neighbours_at_the_top_Å": "O 2.21, O 2.28, Al 2.85, Al 2.93", "next_site_eV": 1.12, "neighbours_there_Å": "O 2.36, O 2.40, O 2.51, O 2.53, Al 2.61, Al 2.71, Al 2.72", "guest_moves_Å": 3.6, "film's_largest_move_Å": 1.3, "lesser_sites_passed": 2}, {"top_eV": 1.91, "neighbours_at_the_top_Å": "O 2.16, O 2.29, Al 2.39, O 2.55", "next_site_eV": 1.31, "guest_moves_Å": 3.0, "film's_largest_move_Å": 1.0}, {"top_eV": 1.85, "top_is": "the highest point of a pull or a band, as no saddle converged", "next_site_eV": 1.51, "neighbours_there_Å": "O 2.26, O 2.30, O 2.39, O 2.57", "guest_moves_Å": 0.4, "film's_largest_move_Å": 1.6}, {"top_eV": 1.85, "neighbours_at_the_top_Å": "O 2.30, O 2.32, O 2.39, O 2.66", "next_site_eV": 1.22, "neighbours_there_Å": "O 2.44, O 2.47, O 2.56", "guest_moves_Å": 3.5, "film's_largest_move_Å": 0.6, "lesser_sites_passed": 2}, {"neighbours_at_the_top_Å": "O 2.34, O 2.39, O 2.40, Al 2.63", "next_site_eV": 0.86, "guest_moves_Å": 2.0, "film's_largest_move_Å": 1.9, "lesser_sites_passed": 3}, {"top_eV": 1.84, "neighbours_at_the_top_Å": "O 2.43, O 2.46, Al 2.64, Al 2.82", "next_site_eV": 1.73, "neighbours_there_Å": "O 2.47, O 2.57, Al 2.62", "guest_moves_Å": 0.7, "film's_largest_move_Å": 1.4}], "film's_bonds_changed_at_the_end": {"broken": {"Al–O": 3}, "made": {"Al–O": 4, "Hf–O": 2}}, "lasting_change_in_the_film_eV": 1.13}}}, "doubts": ["Some of these results are doubtful; see the notes after them."], "notes_on_the_results": {"doubts": ["In cell 2 the guest leaves the film damaged, so a lower way probably exists, which may be a collective one.", "In the single step over the highest top in cell 2, one of the film's atoms moves 1.5 Å, and the guest only 0.0 Å. That may be what frees the guest, or a lower chain may avoid it."]}, "run_times": ["further relaxations at one charge, in r²SCAN at the searches' cutoff, in our DFT code, 2 runs (113 atoms): 93 to 96 s each on one H100.", "a stretch of the search for hops, in r²SCAN at the searches' cutoff, in our DFT code, 7 runs (113 atoms): 683 to 4,212 s each on one H100.", "relaxations of the film with the guest taken out, in r²SCAN at the searches' cutoff, in our DFT code, 3 runs (112 atoms): 78 to 214 s each on 4 vCPUs (AMD EPYC, AMD EPYC 9755).", "single points in r²SCAN, with the search for lower states, in our DFT code, 9 runs (112 to 113 atoms): 183 to 1,041 s each on 8 vCPUs (AMD EPYC 9755).", "single points in r²SCAN, then r²SCAN+rVV10, then PBEsol, with the search for lower states, in our DFT code, 6 runs (113 atoms): 191 to 502 s each on 8 vCPUs (AMD EPYC 9755).", "single points in HSE06, then DD-PBE0, with the search for lower states, in our DFT code, 6 runs (113 atoms): 26 to 60 s each on one H100.", "searches for saddles and their ends with a learned potential, and not DFT, 2 runs (113 atoms): 542 to 655 s each on one shared H100.", "saddles from proposed paths, in r²SCAN at the searches' cutoff, in our DFT code (113 atoms): 123 s on one H100.", "bands that could complete a lower chain, in r²SCAN at the searches' cutoff, in our DFT code, 2 runs (113 atoms): 75 to 116 s each on one H100."]}